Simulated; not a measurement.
{"formula": "Sr6PdCu", "space_group": "R-3", "property": "plasma frequency and Fermi velocity", "method": {"name": "r²SCAN", "program": "The DFT code and BoltzTraP2 26.3.1", "known_error": "In our tests on 28 metals, its plasma frequencies missed the measured ones by 13% in the median and were mostly too high, most of all in the magnets Fe and FeSn, at 1.7 and 2.6 times the measured."}, "notes": ["BoltzTraP2 interpolated the bands from 904 irreducible k-points. The sums over the Fermi surface are at 300 K, without spin–orbit coupling. The plasma frequency is Drude's, unscreened. All electrons are taken to have one mean free path λ, which isn't calculated. Correlations that make electrons heavier are left out.", "These are the figures of the magnetic order that is given, and can change much with that order."], "caution": "The crystal's structure or ground state is in some doubt; see the notes after the results.", "structure": {"cell": {"a": 7.519, "c": 21.668}, "sites": [["Sr", "18f", 0.003, 0.3429, 0.749], ["Pd", "3a", 0, 0, 0], ["Cu", "3b", 0, 0, 0.5]], "relaxed_in": "r²SCAN", "starting_structure": "a calculated one from the Alexandria database"}, "values": {"plasma_frequency_eV": 2.18, "rms_fermi_velocity_1e5_m_per_s": 3.57, "resistivity_times_mean_free_path_1e-16_ohm_m2": 39.9, "lowest_plasma_frequency_eV": 2.16, "highest_plasma_frequency_eV": 2.21, "resistivity_times_mean_free_path_along_best_axis_1e-16_ohm_m2": 38.8, "resistivity_times_mean_free_path_along_worst_axis_1e-16_ohm_m2": 40.5, "spin_polarisation_of_current_percent": 4}, "ground_state": {"method": "r²SCAN", "program": "dft", "energy_above_hull_meV_per_atom": 38, "magnetic_order": "ferromagnetic", "kind_of_order_is_decided_in_this_method": false}, "notes_on_the_results": {"notes": ["The plasma frequency is 2.16 eV in the ab plane and 2.21 along c, with a root mean square of 2.18.", "The resistivity times λ is 40.5 × 10⁻¹⁶ Ω m² in the ab plane and 38.8 along c, with a harmonic mean of 39.9.", "The mean plasma frequency is 1.57 eV for the majority spin and 1.51 eV for the minority spin, which add in squares. In these sums the two spins have 0.33 and 0.30 states per eV and atom, with root-mean-square velocities of 3.55 and 3.59 × 10⁵ m/s. With one relaxation time, the current's spin polarisation is 4%, in favour of the majority spin.", "The remaining notes are on the crystal's structure and ground state.", "The magnetic order is undecided, since no order with opposed spins was tried. DFT often gives a metal weak moments that the real one lacks, so this one's may not be real."]}, "run_times": {"this_property": ["r²SCAN single point with band energies, 7 runs (8 atoms, 320 k-points, spin-polarised): from 43 s (bands at 40 k-points) to 2.2 min (bands at 904 k-points) on 16 vCPUs (AMD EPYC), summing to 8.1 min.", "BoltzTraP2, band interpolation and Boltzmann transport, 4 runs (8 atoms): from 3 s (11 bands, 40 irreducible k-points) to 5 s (11 bands, 904 irreducible k-points) on 4 vCPUs (AMD EPYC), summing to 14 s.", "Together these used 2.2 vCPU-hours."]}}